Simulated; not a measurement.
{"formula": "MgTaPd2", "space_group": "P4/mmm", "property": "orbital make-up of the electronic states", "method": {"name": "r²SCAN, with Löwdin's projections of the states", "program": "our DFT code", "known_error": "In our tests on 61 crystals, our DFT code and VASP agreed within 0.05 eV on a centre and 1 point on a share nine times in ten, but another choice of orbitals often changes a share by 10 to 60% of itself, and typically moves a centre by 0.1 eV, or by 0.3 for an early metal's d and 0.7 for a metal's p."}, "notes": ["Our DFT code projects the states on free atoms' orbitals, made orthogonal by Löwdin's method, and our own script averages over energy, so counts and shares are approximate.", "A shell's centre is the mean energy of the middle 80% of its filled states, over all its element's atoms, and its marks are the means around their 10% and 90% points. Its count includes its share of the bonds, so a formally empty shell has one too.", "Energies are from the Fermi level, and states are counted down to −12 eV, or −17 for Ta 5d. A shell may have gaps between its marks, so its centre is a mean and needn't be a level. Weight in a distant band can pull a mark far out, and the centre too.", "Densities of states are of both spins, and are converged to about 5%, except beside narrow peaks and in dips. Those at the Fermi level are averaged over about 0.1 eV, so beside a steep edge they take in its tail.", "The rest of the states lies in shells that aren't named, such as most elements' outer s, or in no orbital, as between the atoms. Most metals' empty p shells aren't projected on, so their neighbours' counts and shares take in part of that weight.", "These states are calculated without spin–orbit coupling, which would split Ta 5d."], "structure": {"cell": {"a": 2.89, "c": 7.572}, "sites": [["Mg", "1a", 0, 0, 0], ["Ta", "1b", 0, 0, 0.5], ["Pd", "2h", 0.5, 0.5, 0.2445]], "relaxed_in": "r²SCAN", "starting_structure": "a calculated one from the Alexandria database"}, "values": {"filled_shells": {"Ta 5d": {"electrons_per_atom": 4.0, "centre_eV": -2.44, "lower_mark_eV": -5.2, "upper_mark_eV": -0.4}, "Pd 4d": {"electrons_per_atom": 9.3, "centre_eV": -3.72, "lower_mark_eV": -5.1, "upper_mark_eV": -2.1}}, "states_at_the_fermi_level_per_eV_per_atom": 0.49, "mean_states_per_eV_per_atom_in_ranges_from_the_fermi_level": {"−1.5 to 0 eV": 0.6, "−0.3 to 0 eV": 0.44, "0 to 0.3 eV": 0.48, "0 to 1.5 eV": 0.51}, "shares_at_the_fermi_level_percent": {"Ta 5d": 51, "Pd 4d": 25, "the rest": 24}, "states_at_the_fermi_level_per_eV_per_atom_of_its_element": {"Ta 5d": 1.0, "Pd 4d": 0.25}}, "ground_state": {"method": "r²SCAN", "program": "our DFT code", "energy_above_hull_meV_per_atom": 70, "magnetic_order": "none"}, "notes_on_the_results": {"notes": ["Within 1.5 eV of the Fermi level the density of states, per eV and atom and averaged over about 0.1 eV, is highest (0.77) at −1.25 eV. Within 1.5 eV of the Fermi level it is lowest (0.33) at +1.40 eV."]}, "run_times": {"this_property": ["Our DFT code, r²SCAN single point with density of states (4 atoms, 720 k-points, 4,761-point k-mesh for the density of states): 16 s on 4 vCPUs (AMD EPYC)."]}}